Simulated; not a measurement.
{"formula": "Er3CuSiS7", "space_group": "P6_3", "property": "large polarons", "method": {"name": "r²SCAN, by Fröhlich's model and Feynman's solution of it, from the band masses, the Born charges and the vibrations at Γ", "program": "our DFT code", "known_error": "In our tests on six simple semiconductors and halides, the electrons' coupling lay within 20% of the value that follows from measurements in five (listed by Devreese, arXiv:cond-mat/0004497) and was half of it in CuCl (whose measured phonon we took from memory), and holes, edges of d or f bands and compounds of Pb, Bi or Po weren't tested; none of those tests used our PAW files with 4f in the core."}, "notes": ["With 4f held in the core, the band edges are those of the other electrons, and the real crystal may have a 4f level between them.", "Masses are in electron masses, at the polar phonons' energy from each band edge, and α is the Fröhlich coupling. The model leaves out short-range forces, which can trap a carrier whatever its α.", "Here k is in the reciprocal vectors of the cell that is given.", "The remaining notes are on the crystal's structure and ground state.", "Er is calculated as trivalent, with its 4f electrons held in the core, so their moment and levels are left out. Its PAW file is pslibrary's, regenerated with an added f projector that was set by agreement with VASP.", "r²SCAN puts Cu's and Ag's filled d levels too high, so such a compound's gap is typically 0.6 to 1.1 eV too narrow, and can close."], "values": {"electron_frohlich_coupling": 1.45, "electron_polaron_binding_meV": 46, "electron_polaron_mass_m_e": 0.96, "hole_frohlich_coupling": 1.86, "hole_polaron_binding_meV": 59, "hole_polaron_mass_m_e": 1.6, "mean_longitudinal_polar_phonon_meV": 31}, "structure": {"cell": {"a": 9.769, "c": 5.693}, "sites": [["Er", "6c", 0.1323, 0.358, 0], ["Cu", "2a", 0, 0, 0.4436], ["Si", "2b", "1/3", "2/3", 0.5891], ["S", "2b", "1/3", "2/3", 0.2196], ["S", "6c", 0.0982, 0.259, 0.4634], ["S", "6c", 0.1048, 0.581, 0.7393]], "relaxed_in": "r²SCAN", "starting_structure": "a calculated one from the Materials Project"}, "ground_state": {"method": "r²SCAN", "program": "our DFT code", "energy_above_hull_meV_per_atom": 0, "magnetic_order_without_4f_moments": "none"}, "notes_on_the_results": {"notes": ["ε∞ is 6.89 and ε₀ is 15.2, and 1/ε∞ − 1/ε₀, as a mean over directions, is 0.0792. The longitudinal polar modes that screen most lie between 19 and 64 meV. One mean stands for them only roughly.", "Electrons, at K: the conductivity mass is 0.73, and α uses ⟨√m⟩² = 0.73. Summed over the polar modes, α is 1.45, and with a mean phonon of 31 meV the length √(ħ/2mω) is 12.9 Å. The polaron is bound by 46.4 meV, and its mass is 0.96.", "Holes, at a point near k = (0, 0, 0.29): the conductivity mass is 1.1, and α uses ⟨√m⟩² = 1.2. Summed over the polar modes, α is 1.86, and with a mean phonon of 31 meV the length √(ħ/2mω) is 10.2 Å. The polaron is bound by 59.3 meV, and its mass is 1.6. With the band's anisotropy, the coupling is taken to add to the polaron's mass as α = 2.05 would in a round band. By direction and band, the masses run from about 0.79 to 2.9 or more, so one mass stands for them only roughly."]}, "run_times": {"this_property": ["Our DFT code, r²SCAN DFPT Γ-point phonons, permittivity and Born charges with their ground state (24 atoms, 45 k-points, 288-point k-mesh for the field's response in a reduced basis): 8.5 min on 16 vCPUs (AMD EPYC).", "Our DFT code, r²SCAN single point with band energies, 2 runs (24 atoms, 36 k-points): 15 s (bands at 64 k-points) and 33 s (bands at 71 k-points) on 16 vCPUs.", "Our DFT code, r²SCAN single point with band energies, 3 runs (24 atoms, 36 k-points, bands at 1 k-point): 33 to 39 s each on 4 vCPUs (Intel Xeon), summing to 1.8 min.", "Together these used 2.6 vCPU-hours."]}}